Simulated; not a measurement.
{"formula": "Pd3Au2Al", "space_group": "Cmmm", "property": "relaxed structure and formation energy", "method": {"name": "r²SCAN", "program": "dft", "known_error": "On alloys and other crystals with few anions or none in our tests, it missed measured formation enthalpies by 0.05 eV per atom and volumes by 1.5% on average. Its competing phases and elements may have used any of our builds. Put on one zero, their energies agreed within 0.13 meV per atom in nine of ten, but about one magnetic run in fifty ended in another state."}, "notes": ["A learned potential took the relaxation's first steps, and DFT finished it. No distortion of lower symmetry was looked for, except any that an order of spins or orbitals brings, so the crystal may be unstable against one.", "The values with spin–orbit coupling rest on a further run, with no atom moved. All the others leave it out.", "The hull is built from a list of measured and predicted phases of these elements, in the same method. Most of those were relaxed by a learned potential and then loosely by DFT, which in a few left the potential's cell as it was.", "In our tests the cohesive energies of 22 transition metals missed by 0.4 eV per atom on average, and a compound carries its elements' errors in proportion.", "The states at the Fermi level are averaged over about 0.1 eV.", "A label such as Pd1 counts that element's sites, in the structure's order.", "The formation energy is relative to fcc Pd (ferromagnetic in r²SCAN, unlike the real metal; the moments lower that metal by about 10 meV per Pd atom), fcc Au and fcc Al.", "Our list of phases has no other structure of this formula, so none was compared."], "structure": {"cell": {"a": 4.163, "b": 12.49, "c": 7.166}, "sites": [["Pd", "4k", 0, 0, 0.2592], ["Pd", "8n", 0, 0.3253, 0.2795], ["Au", "2b", 0.5, 0, 0], ["Au", "2c", 0.5, 0, 0.5], ["Au", "4i", 0, 0.1676, 0], ["Al", "4j", 0, 0.1588, 0.5]], "relaxed_in": "r²SCAN", "before_relaxation": {"source": "a calculated one from the Alexandria database", "space_group": "Cmmm", "cell": {"a": 4.248, "b": 12.734, "c": 7.088}, "sites": [["Pd", "4k", 0, 0, 0.2597], ["Pd", "8n", 0, 0.3248, 0.2805], ["Au", "2b", 0.5, 0, 0], ["Au", "2c", 0.5, 0, 0.5], ["Au", "4i", 0, 0.1674, 0], ["Al", "4j", 0, 0.1578, 0.5]]}}, "values": {"formation_energy_eV_per_atom": -0.467, "energy_above_hull_meV_per_atom": 0, "cohesive_energy_eV_per_atom": 4.26, "band_gap_eV": 0.0, "states_at_fermi_level_per_eV_per_atom": 0.24, "unenhanced_sommerfeld_coefficient_mJ_per_K2_per_mol_of_atoms": 0.57, "density_g_per_cm3": 13.2, "volume_Å3_per_atom": 15.52, "magnetic_order": "none", "formation_energy_with_spin_orbit_eV_per_atom": -0.469, "band_gap_with_spin_orbit_eV": 0.0, "states_at_fermi_level_with_spin_orbit_per_eV_per_atom": 0.25, "dimensions_of_bonding": 3, "is_polar": false, "nearest_neighbours_Å": {"Pd–Al": 2.61, "Pd–Au": 2.69}, "neighbours": {"Pd1": "2 Al at 2.63 Å, 6 Au (2 at 2.70, 2 at 2.79 and 2 at 2.80 Å) and 4 Pd at 3.02 Å", "Pd2": "3 Al (1 at 2.61 and 2 at 2.62 Å), 5 Au at 2.69 to 2.96 Å and 4 Pd (2 at 2.81 and 2 at 3.02 Å)", "Au1": "8 Pd (4 at 2.79 and 4 at 2.96 Å) and 4 Au at 2.95 Å [cuboctahedron]", "Au2": "8 Pd (4 at 2.69 and 4 at 2.70 Å) and 4 Al at 2.87 Å [distorted cuboctahedron]", "Au3": "8 Pd (2 at 2.80, 2 at 2.81 and 4 at 2.89 Å) and 4 Au (2 at 2.93 and 2 at 2.95 Å) [cuboctahedron]", "Al": "8 Pd (2 at 2.61, 4 at 2.62 and 2 at 2.63 Å) and 2 Au at 2.87 Å"}, "shortest_distances_of_other_pairs_Å": {"Al–Al": 3.09}, "lowest_mixture_of_other_formulas": [{"formula": "Pd2Al", "space_group": "Pnma", "share_of_atoms": 0.5, "formation_energy_eV_per_atom": -0.828, "structure_is_from": "the Materials Project"}, {"formula": "Pd4Au7", "space_group": "P-1", "share_of_atoms": 0.333, "formation_energy_eV_per_atom": -0.107, "structure_is_by_analogy": true}, {"formula": "Pd3Au8", "space_group": "C2/m", "share_of_atoms": 0.167, "formation_energy_eV_per_atom": -0.099, "structure_is_from": "Alexandria"}], "energy_above_that_mixture_meV_per_atom": -1}, "notes_on_the_results": {"notes": ["The relaxed crystal is itself among the listed phases, one from Alexandria.", "No lower state came from starting with parallel spins."]}, "run_times": {"relaxation_and_ground_state": ["The learned potential PET-MAD, first guess at the structure, which DFT may not use (12 atoms): 20 s on 4 vCPUs (AMD EPYC).", "r²SCAN single point, 5 runs (12 atoms): from 18 s (162 k-points, light settings) to 55 s (480 k-points) on 4 vCPUs (Intel Xeon), summing to 2.7 min.", "r²SCAN relaxation, 2 runs (12 atoms, 6 steps): 11 s (480 k-points) and 18 s (216 k-points) on 16 vCPUs.", "r²SCAN single point with band energies (12 atoms, 240 k-points, bands at 208 k-points): 32 s on 16 vCPUs (Intel Xeon).", "r²SCAN single point with density of states (12 atoms, 96 k-points, 768-point k-mesh for the density of states): 14 s on 16 vCPUs (Intel Xeon).", "r²SCAN+SOC single point with density of states (12 atoms, 96 k-points, 768-point k-mesh for the density of states): 20 s on 16 vCPUs (AMD EPYC).", "Together these used 37 vCPU-minutes."]}}